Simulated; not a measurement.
{"formula": "Ti4ZnAl11", "space_group": "P4mm", "property": "relaxed structure and formation energy", "method": {"name": "r²SCAN", "program": "dft", "known_error": "On alloys and other crystals with few anions or none in our tests, it missed measured formation enthalpies by 0.05 eV per atom and volumes by 1.5% on average. Its competing phases and elements may have used any of our builds. Put on one zero, their energies agreed within 0.13 meV per atom in nine of ten, but about one magnetic run in fifty ended in another state."}, "notes": ["A learned potential took the relaxation's first steps, and DFT finished it. No distortion of lower symmetry was looked for, except any that an order of spins or orbitals brings, so the crystal may be unstable against one.", "The hull is built from a list of measured and predicted phases of these elements, in the same method. Most of those were relaxed by a learned potential and then loosely by DFT, which in a few left the potential's cell as it was.", "In our tests the cohesive energies of 22 transition metals missed by 0.4 eV per atom on average, and a compound carries its elements' errors in proportion.", "The states at the Fermi level are averaged over about 0.1 eV.", "A label such as Ti1 counts that element's sites, in the structure's order.", "The formation energy is relative to ω-Ti (lower in r²SCAN than its usual form), hcp Zn and fcc Al.", "Our list of phases has no other structure of this formula, so none was compared.", "The relaxed crystal is itself among the listed phases, one from the Materials Project."], "values": {"formation_energy_eV_per_atom": -0.421, "energy_above_hull_meV_per_atom": 15, "cohesive_energy_eV_per_atom": 4.15, "band_gap_eV": 0.0, "states_at_fermi_level_per_eV_per_atom": 0.3, "unenhanced_sommerfeld_coefficient_mJ_per_K2_per_mol_of_atoms": 0.71, "density_g_per_cm3": 3.71, "volume_Å3_per_atom": 15.49, "magnetic_order": "none", "dimensions_of_bonding": 3, "is_polar": true, "nearest_neighbours_Å": {"Ti–Al": 2.72, "Al–Al": 2.75, "Ti–Zn": 2.75}, "neighbours": {"Ti1, Ti2 and Ti3": "12 Al at 2.74 to 2.94 Å [cuboctahedron]", "Ti4": "8 Al (4 at 2.72 and 4 at 2.86 Å) and 4 Zn at 2.75 Å [cuboctahedron]", "Zn": "4 Ti at 2.75 Å and 8 Al (4 at 2.77 and 4 at 2.81 Å) [cuboctahedron]", "Al1, Al2, Al3 and Al4": "4 Ti at 2.74 to 2.76 Å and 8 Al at 2.75 to 2.86 Å [cuboctahedron]", "Al5": "8 Al (4 at 2.75, 2 at 2.83 and 2 at 2.84 Å) and 4 Ti at 2.91 Å [cuboctahedron]", "Al6": "4 Ti (2 at 2.72 and 2 at 2.76 Å), 6 Al (4 at 2.75 and 2 at 2.84 Å) and 2 Zn at 2.77 Å [cuboctahedron]", "Al7": "6 Al (4 at 2.75 and 2 at 2.82 Å), 2 Zn at 2.81 Å and 4 Ti (2 at 2.86 and 2 at 2.94 Å) [cuboctahedron]"}, "shortest_distances_of_other_pairs_Å": {"Ti–Ti": 3.87, "Zn–Zn": 3.88}, "lowest_mixture_of_other_formulas": [{"formula": "TiAl3", "space_group": "I4/mmm", "share_of_atoms": 0.75, "formation_energy_eV_per_atom": -0.44}, {"formula": "TiZnAl2", "space_group": "P4/mmm", "share_of_atoms": 0.25, "formation_energy_eV_per_atom": -0.425, "structure_is_from": "the Materials Project"}], "energy_above_that_mixture_meV_per_atom": 15}, "structure": {"cell": {"a": 3.883, "c": 16.435}, "sites": [["Ti", "1a", 0, 0, 0], ["Ti", "1a", 0, 0, 0.2374], ["Ti", "1b", 0.5, 0.5, 0.5016], ["Ti", "1b", 0.5, 0.5, 0.7373], ["Zn", "1a", 0, 0, 0.7416], ["Al", "1a", 0, 0, 0.4949], ["Al", "1b", 0.5, 0.5, 0.2438], ["Al", "1b", 0.5, 0.5, 0.9899], ["Al", "2c", 0.5, 0, 0.118], ["Al", "2c", 0.5, 0, 0.3695], ["Al", "2c", 0.5, 0, 0.6211], ["Al", "2c", 0.5, 0, 0.8654]], "relaxed_in": "r²SCAN", "before_relaxation": {"source": "a calculated one from the Materials Project", "space_group": "P4mm", "cell": {"a": 3.903, "c": 16.614}, "sites": [["Ti", "1a", 0, 0, 0], ["Ti", "1a", 0, 0, 0.2359], ["Ti", "1b", 0.5, 0.5, 0.4994], ["Ti", "1b", 0.5, 0.5, 0.736], ["Zn", "1a", 0, 0, 0.7405], ["Al", "1a", 0, 0, 0.493], ["Al", "1b", 0.5, 0.5, 0.2421], ["Al", "1b", 0.5, 0.5, 0.9903], ["Al", "2c", 0.5, 0, 0.1176], ["Al", "2c", 0.5, 0, 0.3673], ["Al", "2c", 0.5, 0, 0.6193], ["Al", "2c", 0.5, 0, 0.8651]]}}, "notes_on_the_results": {"notes": ["No lower state came from starting with parallel or opposed spins."]}, "run_times": {"relaxation_and_ground_state": ["The learned potential PET-MAD, first guess at the structure, which DFT may not use (16 atoms): 12 s on 4 vCPUs (Intel Xeon).", "r²SCAN single point, 10 runs (16 atoms): from 8 s (243 k-points, light settings) to 49 s (243 k-points, spin-polarised, light settings) on 4 vCPUs, summing to 3.9 min.", "r²SCAN single point, 4 runs: from 11 s (16 atoms, 507 k-points) to 15 s (32 atoms, 100 k-points, spin-polarised, light settings) on 16 vCPUs (AMD EPYC), summing to 52 s.", "r²SCAN relaxation (16 atoms, 196 k-points, 6 steps): 53 s on 4 vCPUs (Intel Xeon Platinum 8488C).", "r²SCAN single point with band energies (16 atoms, 196 k-points, bands at 111 k-points): 74 s on 4 vCPUs (Intel Xeon Platinum 8488C).", "Together these used 39 vCPU-minutes."]}}